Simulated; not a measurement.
{"formula": "Cs3AgF6", "space_group": "I4/mmm", "property": "Bader charges", "method": {"name": "r²SCAN, with Bader's analysis of the density", "program": "our DFT code", "known_error": "In our tests on over 100 crystals, our DFT code's and VASP's mean charges of an element differed by 0.01 e in the median, and by about 0.3 e at most, in perchlorates, where our DFT code's match a calculation with all the electrons."}, "notes": ["Sites are numbered by element in the order of the structure's list, and are given only where an element's atoms differ by 0.05 e or more.", "A Bader charge is not an oxidation state: in a salt it's usually smaller, and in an alloy it also counts how the atoms share the space.", "Our own script averages the atoms' charges, and gives any maximum of the density on a bond between two like atoms of a non-metal or metalloid to those atoms.", "The remaining notes are on the crystal's structure and ground state.", "In our tests on oxides and fluorides of Cu or Ag that is beyond divalent, the gap in r²SCAN was typically 45 to 65% narrower than HSE06's, which may itself be too wide."], "values": {"mean_charges_e": {"Cs": 0.92, "Ag": 1.52, "F": -0.71}, "charges_of_unlike_sites_e": {"F1": -0.88, "F2": -0.63}, "mean_basin_volumes_Å3": {"Cs": 36.2, "Ag": 14.0, "F": 16.3}}, "structure": {"cell": {"a": 6.286, "c": 11.143}, "sites": [["Cs", "2a", 0, 0, 0], ["Cs", "4d", 0, 0.5, 0.25], ["Ag", "2b", 0, 0, 0.5], ["F", "4e", 0, 0, 0.2599], ["F", "8j", 0.1942, 0.5, 0]], "relaxed_in": "r²SCAN", "starting_structure": "a calculated one, made by putting other elements into a structure from the Materials Project or the Crystallography Open Database and relaxing it with the learned potential PET-OMat"}, "ground_state": {"method": "r²SCAN", "program": "our DFT code", "energy_above_hull_meV_per_atom": 23, "magnetic_order": "none"}, "run_times": {"this_property": ["Our DFT code, r²SCAN single point with Bader charges (10 atoms, 200 k-points): 15 s on 4 vCPUs (Intel Xeon)."]}}